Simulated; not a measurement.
{"formula": "BaPdInSi2", "space_group": "I4mm", "property": "optical response and colour of a metal", "method": {"name": "r²SCAN", "program": "dft", "known_error": "In our tests on 21 metals, its reflectance near 633 nm missed the measured one by 4 percentage points in the median, but by 19 to 28 in copper, TiN and AuAl₂, and in an earlier test by 38 in VN."}, "notes": ["The spectrum is that of independent particles, without local fields or spin–orbit coupling. The free electrons' damping isn't calculated, but taken as 0.1 eV. The transitions between bands are smeared by 0.1 eV, and their lifetimes, which would smooth peaks and dips, are left out.", "A reflectance is a flat surface's at normal incidence, and the colour is that of its mirror reflection in daylight. They and ε are means over polarisations. The film is free-standing and has that mean ε, and the sunlight is AM1.5G. The sphere is far smaller than the wavelength, and a value for a range is a mean over photon energy. The dip is the lowest clear local minimum from 390 to 750 nm, and its place is only rough.", "The lowest plasmon is taken as the first energy at which ε₁ rises through zero with an ε₂ under 2, or under 5 if that zero is sharp. The strongest peak of energy loss can lie far higher. Over 8 eV ε₁ often grazes zero, so the plasmon can be many eV wide, and another zero could have counted. Its energy hasn't been tested against measurement."], "structure": {"cell": {"a": 4.579, "c": 10.737}, "sites": [["Ba", "2a", 0, 0, 0], ["Pd", "2a", 0, 0, 0.3446], ["In", "2a", 0, 0, 0.6068], ["Si", "4b", 0, 0.5, 0.2574]], "relaxed_in": "r²SCAN", "starting_structure": "a calculated one from the Open Quantum Materials Database"}, "values": {"unscreened_plasma_energy_of_free_electrons_eV": 4.22, "least_unscreened_plasma_energy_over_polarisations_eV": 4.15, "polarisation_of_plasmon_and_onset": "none, as they are those of the mean ε", "lowest_plasmon_eV": 12.25, "interband_onset_eV": null, "reflectance_percent": {"450 nm": 46, "550 nm": 50, "633 nm": 55, "650 nm": 58}, "permittivity_at_633_nm": {"ε1": -3.9, "ε2": 9.2}, "dip_in_reflectance": {"wavelength_nm": 410, "reflectance_percent": 45}, "interband_ε2": {"0.5 eV": 131, "0.75 eV": 80, "1 eV": 42, "1.25 eV": 23, "1.5 eV": 13, "2 eV": 9.1, "3 eV": 11, "5 eV": 6.5}, "plasmonic_quality_−ε1/ε2_at_633_nm": 0.42, "colour_CIELAB": {"L*": 76, "a*": 0, "b*": 4, "C*": 4}, "sunlight_absorbed_by_an_opaque_piece_percent": 38, "daylight_through_a_10_nm_film_percent": 37, "width_of_hyperbolic_range_eV": 0.0, "absorption_of_a_small_sphere_in_water_um2_per_um3": {"400 to 700 nm": 21, "700 to 1350 nm": 5.4}, "mean_interband_ε2_from_800_to_2500_nm": 55}, "ground_state": {"method": "r²SCAN", "program": "dft", "energy_above_hull_meV_per_atom": 116, "magnetic_order": "none"}, "notes_on_the_results": {"notes": ["The free electrons' plasma energy is 4.22 eV (4.1 across c and 4.4 along c). The mean ε₁ first rises through zero at 0.36 eV, but with an ε₂ of 95 that is too damped to count as a plasmon. The lowest zero that is sharp, or has little loss, is the plasmon at 12.25 eV.", "Up to 8 eV, the mean ε₂ of the transitions between bands has local peaks of 144 at 0.6 eV and 12 at 2.3 eV. It is already over 1 at 0.3 eV, the lowest energy that is looked at, so no onset is given. A clear window, in which it stays under 1 just above the plasmon, is looked for only where the plasmon lies under 5 eV.", "At 633 nm, by axis, ε is −7.7 + 8.8i across c and 3.8 + 9.9i along c. Depending on the polarisation, it reflects 64% across c and 37% along c, a contrast of 27 points.", "The absorption of a small sphere of it in water has no strong, clear peak between 0.5 and 5 eV, but rises to 78 μm² per μm³ by 5 eV. The sphere's plasmon needs ε₁ near −3.5 and a small ε₂.", "From 1.35 eV to 3.66 eV, ε₁ is negative for one polarisation and positive for another, and that is the widest of several such stretches. But to count as hyperbolic it has to be larger in size than ε₂ in both, and no such range is 0.05 eV wide. Within that stretch it comes nearest at 2.04 eV, where ε is −5.5 + 9.8i across c and 5.1 + 9.5i along c."]}, "run_times": {"this_property": ["r²SCAN single point with independent-particle optics (5 atoms, 512 k-points, 69 bands, k·p interpolation between the k-points): 86 s on 4 vCPUs (Intel Xeon)."]}}